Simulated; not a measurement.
{"formula": "Rb2ZnTiS4", "space_group": "Fddd", "property": "spin–orbit splittings at the band edges", "method": {"name": "r²SCAN with spin–orbit coupling", "program": "dft", "known_error": "In our tests on 11 semiconductors with no atom heavier than tellurium, r²SCAN's split-off energies were typically 5% under the measured ones (in Carrier and Wei, arXiv:cond-mat/0403409), while its gaps are usually too narrow, and its spin splittings have had only one test against measurement (Sakano et al., arXiv:1205.3005)."}, "notes": ["The bands, and so the gap, were made self-consistent with spin–orbit coupling, with no atom moved.", "The crystal has an inversion, which with time reversal keeps every level twofold, so no band's spins are split.", "The remaining notes are on the crystal's structure and ground state.", "The gap in r²SCAN+rVV10 is typically 20 to 30% too narrow, by our tests."], "structure": {"origin_choice": 2, "cell": {"a": 5.668, "b": 13.314, "c": 23.491}, "sites": [["Rb", "16g", 0.125, 0.125, 0.4466], ["Zn", "8a", 0.125, 0.125, 0.125], ["Ti", "8b", 0.125, 0.125, 0.625], ["S", "32h", 0.1142, 0.2777, 0.9287]], "relaxed_in": "r²SCAN+rVV10", "starting_structure": "a guess, made by putting other elements into another crystal's structure, and relaxing or resizing it with learned potentials"}, "values": {"r²SCAN_gap_without_the_coupling_eV": 2.65, "r²SCAN_gap_with_the_coupling_eV": 2.65, "valence_top_at": "Γ", "conduction_bottom_at": "Γ", "valence_spin_splitting_meV": 0, "valence_spin_splitting_coefficient_α_eV_Å": 0, "conduction_spin_splitting_meV": 0, "conduction_spin_splitting_coefficient_α_eV_Å": 0}, "ground_state": {"method": "r²SCAN+rVV10", "program": "dft", "energy_above_hull_meV_per_atom": 9, "magnetic_order": "none"}, "notes_on_the_results": {"notes": ["Without the coupling, neither edge is a threefold level that lies clear of the other bands, so no split-off energy is given."]}, "run_times": {"this_property": ["r²SCAN single point, 2 runs (16 atoms): 13 s (20 k-points) and 29 s (120 k-points) on 4 vCPUs (Intel Xeon).", "r²SCAN single point with band energies (16 atoms, 20 k-points, bands at 42 k-points): 8 s on 16 vCPUs (Intel Xeon).", "r²SCAN single point with band energies (16 atoms, 20 k-points, bands at 4 k-points): 16 s on 4 vCPUs (Intel Xeon).", "r²SCAN+SOC single point with band energies (16 atoms, 20 k-points, with a search for the band edges over many further k-points): 21 s on 16 vCPUs (Intel Xeon).", "Together these used 12 vCPU-minutes."]}}